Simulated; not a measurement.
{"formula": "TiCrB4", "space_group": "Immm", "property": "magnetic moments under pressure", "method": {"name": "r²SCAN, from cells of slightly less and more volume with the shape and atoms relaxed, at 0 K", "program": "dft", "known_error": "In our tests of r²SCAN on three strongly magnetic metals, the net moment's fall with pressure was within 12% of the measured one in two of them, but three times too small in YFe₂, and in 29 crystals whose d ln m/d ln V was 1 or more, another meta-GGA found no magnetic order in half, and typically differed by a factor of two in the rest."}, "notes": ["The remaining notes are on the crystal's structure and ground state.", "r²SCAN puts the magnetic metals Cr, Fe and Co too low in energy beside many of their compounds, so one that has been made can seem unstable, most of all where that element is among its competing phases.", "r²SCAN can give a metal moments that are too large, or that the real one lacks, and can choose the wrong order."], "caution": "The crystal's structure or ground state is in some doubt; see the notes after the results.", "structure": {"cell": {"a": 3.019, "b": 5.169, "c": 6.281}, "sites": [["Ti", "2a", 0, 0, 0], ["Cr", "2c", 0.5, 0.5, 0], ["B", "8l", 0, 0.333, 0.2497]], "relaxed_in": "r²SCAN", "starting_structure": "a calculated one from the Open Quantum Materials Database"}, "values": {"log_moment_slope_with_log_volume": 1.92, "hydrostatic_bulk_modulus_GPa": 237}, "ground_state": {"method": "r²SCAN", "program": "dft", "energy_above_hull_meV_per_atom": 23, "magnetic_order": "ferromagnetic"}, "notes_on_the_results": {"notes": ["With 2% less and more volume (steps of 0.02 in ln V), and the shape and atoms relaxed, in the same magnetic order, the pressure changes by +4.94 and −4.55 GPa, which is a bulk modulus of 237 GPa. Each 1% of volume changes a by 0.25%, b by 0.26% and c by 0.49%.", "The integral of the spin density's size, which is 0.43 μB per atom, changes by −3.81% when squeezed and by +3.87% when stretched, so d ln m/d ln V is 1.92. The net moment changes by −0.045 and +0.042 μB per formula unit.", "The remaining notes are on the crystal's structure and ground state.", "Another structure of this formula, one from the Materials Project in space group P6/mmm, lies 9 meV per atom below the crystal."]}, "run_times": {"this_property": ["r²SCAN relaxation in a fixed cell, 6 runs (6 atoms, 1,728 k-points, spin-polarised): from 9 s (2 steps) to 15 s (3 steps) on 16 vCPUs (AMD EPYC), summing to 75 s."]}}